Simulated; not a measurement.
{"formula": "La7Ru2Ga2", "space_group": "Imm2", "property": "relaxed structure and formation energy", "method": {"name": "r²SCAN", "program": "dft", "known_error": "On alloys and other crystals with few anions or none in our tests, it missed measured formation enthalpies by 0.05 eV per atom and volumes by 1.5% on average. Its competing phases and elements may have used any of our builds. Put on one zero, their energies agreed within 0.13 meV per atom in nine of ten, but about one magnetic run in fifty ended in another state."}, "notes": ["The hull is built from a list of measured and predicted phases of these elements, in the same method. Most of those were relaxed by a learned potential and then loosely by DFT, which in a few left the potential's cell as it was.", "In our tests the cohesive energies of 22 transition metals missed by 0.4 eV per atom on average, and a compound carries its elements' errors in proportion.", "The states at the Fermi level are averaged over about 0.1 eV.", "A label such as La1 counts that element's sites, in the structure's order.", "The formation energy is relative to double hcp La, hcp Ru and α-Ga.", "Our list of phases has no other structure of this formula, so none was compared."], "values": {"formation_energy_eV_per_atom": -0.384, "energy_above_hull_meV_per_atom": 65, "cohesive_energy_eV_per_atom": 4.55, "band_gap_eV": 0.0, "states_at_fermi_level_per_eV_per_atom": 0.6, "unenhanced_sommerfeld_coefficient_mJ_per_K2_per_mol_of_atoms": 1.41, "density_g_per_cm3": 6.87, "volume_Å3_per_atom": 28.88, "magnetic_order": "none", "dimensions_of_bonding": 3, "is_polar": true, "nearest_neighbours_Å": {"La–Ru": 2.66, "La–Ga": 3.08}, "neighbours": {"La1": "3 Ru (2 at 2.96 and 1 at 3.07 Å), 2 Ga at 3.48 Å and 8 La (4 at 3.74 and 4 at 3.92 Å)", "La2": "3 Ru (1 at 2.98 and 2 at 3.36 Å), 6 La (1 at 3.03 and 5 at 3.51 to 3.95 Å) and 2 Ga at 3.34 Å", "La3": "1 Ru at 2.66 Å, 3 Ga (2 at 3.08 and 1 at 3.12 Å) and 7 La at 3.51 to 3.95 Å", "La4": "2 Ru at 2.95 Å (102° apart), 3 Ga (1 at 3.34 and 2 at 3.53 Å) and 7 La (1 at 3.61, 4 at 3.78 and 2 at 3.92 Å)", "Ru1": "7 La (4 at 2.95, 2 at 2.98 and 1 at 3.07 Å)", "Ru2": "8 La (2 at 2.66, 2 at 2.96 and 4 at 3.36 Å)", "Ga": "9 La at 3.08 to 3.53 Å"}, "lowest_mixture_of_other_formulas": [{"formula": "La3RuGa", "space_group": "Pnma", "share_of_atoms": 0.739, "formation_energy_eV_per_atom": -0.484, "structure_is_by_analogy": true}, {"formula": "La4Ru", "space_group": "I4_1/amd", "share_of_atoms": 0.171, "formation_energy_eV_per_atom": -0.244, "structure_is_from": "Alexandria"}, {"formula": "La5Ga3", "space_group": "P4/ncc", "share_of_atoms": 0.091, "formation_energy_eV_per_atom": -0.557, "structure_is_from": "the Materials Project"}], "energy_above_that_mixture_meV_per_atom": 65}, "structure": {"cell": {"a": 4.577, "b": 14.702, "c": 9.44}, "sites": [["La", "2a", 0, 0, 0], ["La", "4d", 0, 0.1031, 0.4039], ["La", "4d", 0, 0.3219, 0.647], ["La", "4d", 0, 0.3772, 0.2217], ["Ru", "2a", 0, 0, 0.6752], ["Ru", "2b", 0, 0.5, 0.6986], ["Ga", "4d", 0, 0.2342, 0.9475]], "relaxed_in": "r²SCAN", "before_relaxation": {"source": "a calculated one from the Alexandria database", "space_group": "Imm2", "cell": {"a": 4.534, "b": 14.808, "c": 9.505}, "sites": [["La", "2a", 0, 0, 0], ["La", "4d", 0, 0.103, 0.4017], ["La", "4d", 0, 0.3207, 0.6407], ["La", "4d", 0, 0.3769, 0.2209], ["Ru", "2a", 0, 0, 0.6745], ["Ru", "2b", 0, 0.5, 0.7018], ["Ga", "4d", 0, 0.234, 0.9399]]}}, "notes_on_the_results": {"notes": ["DFT reaches this structure both by itself and after a learned potential has taken the relaxation's first steps. No distortion of lower symmetry was looked for, except any that an order of spins or orbitals brings, so the crystal may be unstable against one.", "No lower state came from starting with parallel or opposed spins."]}, "run_times": {"relaxation_and_ground_state": ["The learned potential PET-MAD, first guess at the structure, which DFT may not use (11 atoms): 20 s on 4 vCPUs (AMD EPYC).", "r²SCAN single point, 10 runs (11 atoms): from 23 s (128 k-points, light settings) to 1.9 min (288 k-points) on 4 vCPUs, summing to 8.8 min.", "r²SCAN single point, 2 runs (spin-polarised, light settings): 32 s (11 atoms, 128 k-points) and 51 s (22 atoms, 64 k-points) on 16 vCPUs (AMD EPYC).", "r²SCAN relaxation (11 atoms, 135 k-points, 7 steps): 22 s on 16 vCPUs (AMD EPYC).", "r²SCAN relaxation (11 atoms, 48 k-points, 6 steps): 31 s on 4 vCPUs (AMD EPYC).", "r²SCAN single point with band energies (11 atoms, 135 k-points, bands at 148 k-points): 41 s on 16 vCPUs (AMD EPYC).", "Together these used 77 vCPU-minutes."]}}